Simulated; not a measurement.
{"formula": "CdMnSnS4", "space_group": "Imma", "property": "relaxed structure and formation energy", "method": {"name": "r²SCAN", "program": "dft", "known_error": "On magnetic metals in our tests, it missed measured formation enthalpies by 0.08 eV per atom and volumes by 2% on average. Its competing phases and elements may have used any of our builds. Put on one zero, their energies agreed within 0.13 meV per atom in nine of ten, but about one magnetic run in fifty ended in another state."}, "notes": ["A learned potential took the relaxation's first steps, and DFT finished it. No distortion of lower symmetry was looked for, except any that an order of spins or orbitals brings, so the crystal may be unstable against one.", "The values with spin–orbit coupling rest on a further run, with no atom moved and the spins started along c. All the others leave it out.", "The hull is built from a list of measured and predicted phases of these elements, in the same method. Most of those were relaxed by a learned potential and then loosely by DFT, which in a few left the potential's cell as it was.", "In our tests the cohesive energies of 22 transition metals missed by 0.4 eV per atom on average, and a compound carries its elements' errors in proportion.", "A label such as S1 counts that element's sites, in the structure's order.", "Our list of phases has no other structure of this formula, so none was compared.", "r²SCAN can give a metal moments that are too large, or that the real one lacks, and can choose the wrong order."], "caution": "Some of these results are doubtful; see the notes after them.", "structure": {"cell": {"a": 7.545, "b": 7.7, "c": 10.722}, "sites": [["Cd", "4e", 0, 0.25, 0.6456], ["Mn", "4c", 0.25, 0.25, 0.25], ["Sn", "4a", 0, 0, 0], ["S", "8h", 0, 0.0271, 0.2347], ["S", "8i", 0.2344, 0.25, 0.0065]], "relaxed_in": "r²SCAN", "before_relaxation": {"source": "a calculated one from the Alexandria database", "space_group": "Imma", "cell": {"a": 7.504, "b": 7.698, "c": 10.885}, "sites": [["Cd", "4e", 0, 0.25, 0.6439], ["Mn", "4c", 0.25, 0.25, 0.25], ["Sn", "4a", 0, 0, 0], ["S", "8h", 0, 0.0323, 0.2372], ["S", "8i", 0.239, 0.25, 0.0118]]}}, "values": {"formation_energy_eV_per_atom": -0.745, "energy_above_hull_meV_per_atom": 17, "cohesive_energy_eV_per_atom": 3.51, "band_gap_eV": 0.0, "states_at_fermi_level_per_eV_per_atom": 0.06, "unenhanced_sommerfeld_coefficient_mJ_per_K2_per_mol_of_atoms": 0.15, "density_g_per_cm3": 4.42, "volume_Å3_per_atom": 22.25, "magnetic_order": "antiferromagnetic", "kind_of_order_is_decided_in_this_method": true, "net_moment_μB_per_formula_unit": 0.0, "formation_energy_with_spin_orbit_eV_per_atom": -0.742, "band_gap_with_spin_orbit_eV": 0.0, "states_at_fermi_level_with_spin_orbit_per_eV_per_atom": 0.06, "dimensions_of_bonding": 3, "is_polar": false, "nearest_neighbours_Å": {"Cd–S": 2.49, "Sn–S": 2.53, "Mn–S": 2.56}, "neighbours": {"Cd": "4 S (2 at 2.49 and 2 at 2.58 Å) [CdS₄ tetrahedron, angles 102 to 118°]", "Mn": "6 S (4 at 2.56 and 2 at 2.61 Å) [MnS₆ octahedron, angles 84 to 96°]", "Sn": "6 S (2 at 2.53 and 4 at 2.61 Å) [SnS₆ octahedron, angles 85 to 95°]", "S1": "1 Cd at 2.49 Å, 1 Sn at 2.53 Å and 2 Mn at 2.56 Å", "S2": "1 Cd at 2.58 Å, 1 Mn at 2.61 Å and 2 Sn at 2.61 Å"}, "shortest_distances_of_other_pairs_Å": {"Mn–Mn": 3.77, "Mn–Sn": 3.8, "Sn–Sn": 3.85}, "lowest_mixture_of_other_formulas": [{"formula": "SnS2", "space_group": "P-3m1", "share_of_atoms": 0.429, "formation_energy_eV_per_atom": -0.492, "structure_is_from": "the Materials Project"}, {"formula": "CdS", "space_group": "P6_3mc", "share_of_atoms": 0.286, "formation_energy_eV_per_atom": -0.81, "structure_is_from": "the Materials Project"}, {"formula": "MnS", "space_group": "F-43m", "share_of_atoms": 0.286, "formation_energy_eV_per_atom": -1.12, "structure_is_from": "the Materials Project"}], "energy_above_that_mixture_meV_per_atom": 17}, "notes_on_the_results": {"notes": ["The states at the Fermi level are averaged over about 0.1 eV. Its bands overlap so little that this average may be what gives it most of them, so they and the Sommerfeld coefficient are only rough.", "Through its 4 S, Cd shares corners with 6 Mn and 6 Sn. Through its 6 S, Mn shares edges with 2 Mn and 4 Sn, and corners with 6 Cd. Through its 6 S, Sn shares edges with 4 Mn and 2 Sn, and corners with 6 Cd.", "The formation energy is relative to hcp Cd, antiferromagnetic δ-Mn (lower in r²SCAN than its usual form), grey Sn and orthorhombic S₈.", "The MnS in the mixture lies 45 meV per atom below its usual form, which is in space group Fm-3m (COD 9008675).", "It has no gap, as the valence and conduction bands overlap, by at least 0.05 eV.", "With spin–orbit coupling it has no gap, as the valence and conduction bands overlap by at least 0.04 eV. Without it there is none, as they overlap by at least 0.05 eV. The two overlaps come from different k-points, so a change in them needn't all be the coupling's.", "Its bands, in r²SCAN, touch or overlap only slightly, and that functional can close a real gap."]}, "run_times": {"relaxation_and_ground_state": ["The learned potential PET-OMat, first guess at the structure, which DFT may not use (14 atoms): 8 s on 4 vCPUs (AMD EPYC).", "r²SCAN single point (14 atoms, 3×3×3 k-mesh, spin-polarised): 19 s on 4 vCPUs (Intel Xeon).", "r²SCAN single point, 10 runs (spin-polarised): from 13 s (14 atoms, 5×5×5 k-mesh, light settings) to 56 s (28 atoms, 64 k-points, light settings) on 16 vCPUs (Intel Xeon), summing to 4.2 min.", "r²SCAN relaxation (14 atoms, 5×5×5 k-mesh, spin-polarised, 8 steps): 46 s on 16 vCPUs (Intel Xeon).", "r²SCAN single point with band energies, 3 runs (28 atoms, 150 k-points, spin-polarised): from 20 s (bands at 16 k-points) to 4.9 min (bands at 102 k-points) on 16 vCPUs, summing to 5.6 min.", "r²SCAN single point with density of states (28 atoms, 32 k-points, 256-point k-mesh for the density of states, spin-polarised): 72 s on 16 vCPUs (Intel Xeon).", "r²SCAN+SOC single point with density of states (28 atoms, 32 k-points, 256-point k-mesh for the density of states): 63 s on 16 vCPUs (AMD EPYC).", "r²SCAN+SOC single point with band energies (28 atoms, 32 k-points, bands at 15 k-points): 88 s on 16 vCPUs (Intel Xeon).", "Together these used 3.8 vCPU-hours."]}}